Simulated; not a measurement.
{"material": "amorphous SiO₂/largely crystalline HfO₂ with an oxide layer of 50% Sn and 50% Ti, at 10.9×10¹⁴ cations/cm²", "family": "thinner and thicker dipole layers between amorphous silica and largely crystalline hafnia", "design": {"dopant": "Ti", "codopant": "Sn", "share": 50, "cations": 12}, "added_cations_1e14_per_cm2": {"Sn": 5.44, "Ti": 5.44}, "method": "Learned potentials made this structure. NEP89 quenched the two films, and PET-MAD relaxed them, and then, with every mass set to 25 u, melted the middle of the stack at 5000 K, held it at 3200 K for 4.5 ps, cooled it to 1400 K in 9 ps and then to 100 K, and relaxed it. r²SCAN at 500 eV (PAW, Γ point, dipole correction) then relaxed it for up to 12 steps, towards 0.12 eV/Å. Atoms tagged 0 stayed where the potentials put them, and those tagged 2 moved as one body. The undoped stacks' and crystalline oxides' values were calculated beforehand in the DFT code, with the same PAW files. A threshold shift is the vacuum step of a blank, which is the same stack with a layer of HfO₂, less this stack's. The blank's layer has as many cations as this one. What HSE06 adds to the blank is taken from a blank with eight. No cell was tested for whether bonds still join the silica to the hafnia.", "check_against_measurements": "At this dose the method failed its check. With La, Al and Y, mean shifts from the blank were 0.37 V off, where predicting no shift gives 0.29, though the three came out in the measured order. From the stack with no layer, which wasn't the check's zero, they were 0.20 V off. The measured values were interpolated or scaled from other doses, and the other elements and quantities are unchecked at this one. No measured shift was compared for Sn. Measured with Ti alone, in other stacks: about +0.25 V for 1 nm of its oxide (Maeng et al., Applied Physics Letters 96, 082905, 2010).", "limits": "There is no silicon channel, gate metal or fixed charge, and the layer was put at the interface by hand. The potentials have no explicit long-range electrostatics. PET-MAD's energies favour large dipoles more than r²SCAN's do, so it probably exaggerates differences between layers. The slab's free faces can set its gap. The melt's height is fixed by an assumed volume for each oxide, which the added thickness mostly repeats.", "note": "This is one small glass. Its step scatters from glass to glass by 0.6 to 1.2 V, depending on the layer, so only the mean of many is a prediction. A state's shares are as the DFT code divides it among the atoms, and another division would give other shares.", "zero_of_the_shifts": "The blank only adds HfO₂ to HfO₂, which should shift nothing, yet its vacuum step lies 0.41 ± 0.05 V from that of the stack with no layer, for an unknown cause. So the zero of these shifts is unsure by about that much, and those from the blank were mostly more negative than the measured ones. This layer's mean shift is negative from the blank and positive from the stack with no layer, so the calculation doesn't show which way it moves a threshold.", "threshold_shift_of_all_cells_V": {"mean": -0.137, "standard_error": 0.065, "cells": 120, "mean_from_the_stack_with_no_layer": 0.294}, "r2SCAN": {"vacuum_step_hafnia_less_silica_eV": -1.111, "slab_gap_eV": 2.99, "highest_filled_state_shares": {"O": 0.96, "Si": 0.0, "Hf": 0.03, "Ti": 0.0, "Sn": 0.01}, "lowest_empty_state_shares": {"O": 0.21, "Si": 0.0, "Hf": 0.0, "Ti": 0.75, "Sn": 0.03}, "threshold_shift_V": -0.326, "largest_force_left_eV_per_angstrom": 0.067, "dopants": {"Sn": {"effective_coordination_number": 5.12, "oxygen_bond_angstrom": 2.033, "share_of_its_oxygens_on_Si": 0.25, "share_of_its_oxygens_on_Hf": 0.25}, "Ti": {"effective_coordination_number": 4.37, "oxygen_bond_angstrom": 1.868, "share_of_its_oxygens_on_Si": 0.17, "share_of_its_oxygens_on_Hf": 0.33}}, "Si_O_Si_bridges": 43, "oxygens_on_one_Si": 10, "O_O_bonds": 0}, "structure_from_the_learned_potentials": {"cell_angstrom": [10.5, 10.5, 30.0], "elements": "O O O O Si O Si O O O O O Si O O Si Si Si O Si Si O O O Si O Si O O Si O O O Si O O O O O Si Si O O Si O O O O O Si Si O O O O O O Si Si O Si O O O Si Si O O Si O O Si O Hf Hf O O O O O O O O O O O O Hf O O Hf Hf O O O Hf Hf O O Hf O Hf Hf O Hf Hf Hf Hf O O Hf O Hf O O O O O O O O O O Hf O O O O Hf Hf Hf Hf O O O O Hf O Hf O O Hf O O O O O O O O Ti O O Sn O O Ti Ti O Ti Sn O O O O O O O Sn Sn Sn O O O O Ti Sn Ti O O", "tags": "010011110010000101000110111100010010000011101100100010111111000110101101212112222211122112221222111211121121112222121111211121222112122222212111111111111111111111111111111111111111", "positions_angstrom": [[7.958, 3.794, 7.462], [6.3, 8.812, 9.877], [5.118, 6.359, 5.162], [9.864, 5.05, 5.911], [2.838, 9.738, 9.374], [0.73, 2.842, 9.524], [3.198, 3.926, 10.995], [7.707, 0.512, 9.781], [9.252, 0.925, 7.613], [0.346, 1.408, 5.48], [7.937, 2.298, 13.101], [6.62, 9.999, 7.476], [1.799, 3.466, 8.424], [5.679, 4.941, 7.251], [5.818, 0.955, 5.303], [1.067, 8.176, 11.339], [1.825, 1.175, 6.158], [6.925, 10.024, 10.813], [1.164, 7.209, 6.369], [4.845, 2.131, 5.854], [5.746, 4.946, 5.618], [6.507, 4.158, 9.514], [5.758, 0.332, 11.55], [1.703, 10.051, 6.164], [0.888, 1.427, 10.307], [4.892, 2.365, 19.33], [5.108, 5.656, 12.58], [10.091, 3.882, 13.123], [5.318, 7.782, 7.492], [0.31, 5.913, 6.943], [3.46, 8.271, 5.817], [3.789, 2.519, 11.533], [8.858, 8.914, 8.642], [5.643, 9.071, 8.425], [2.445, 8.784, 10.651], [2.117, 8.838, 8.242], [7.311, 4.863, 5.153], [4.976, 3.59, 5.102], [1.847, 2.175, 7.446], [2.095, 8.552, 6.644], [9.304, 7.408, 9.236], [0.095, 9.223, 12.084], [8.255, 4.32, 11.431], [9.296, 1.217, 5.984], [1.803, 7.413, 12.596], [3.078, 3.878, 9.348], [4.357, 10.012, 8.743], [9.771, 6.56, 7.968], [8.097, 6.478, 9.82], [6.4, 3.652, 7.935], [5.002, 7.804, 5.892], [8.697, 2.614, 5.408], [0.085, 7.447, 10.265], [8.28, 0.032, 5.434], [10.276, 0.339, 9.888], [5.268, 4.542, 13.728], [1.77, 4.169, 11.728], [9.004, 0.032, 8.934], [8.49, 3.799, 12.936], [4.022, 5.223, 11.467], [6.719, 10.214, 5.839], [3.318, 1.574, 5.58], [5.481, 2.404, 7.364], [0.846, 1.761, 11.914], [9.191, 9.123, 12.902], [8.514, 4.124, 5.966], [2.292, 0.698, 9.826], [6.064, 8.851, 5.214], [7.289, 5.236, 10.511], [6.367, 5.98, 11.625], [1.253, 4.799, 7.675], [1.006, 3.18, 12.744], [6.286, 2.376, 23.075], [8.893, 9.378, 20.741], [7.751, 2.374, 24.467], [4.901, 7.441, 21.111], [10.131, 4.064, 21.068], [1.033, 5.877, 23.078], [1.033, 9.381, 23.074], [1.036, 2.38, 23.084], [9.009, 9.39, 22.877], [3.797, 7.63, 24.833], [7.63, 0.576, 20.944], [3.839, 5.763, 16.078], [8.667, 0.673, 16.951], [6.603, 4.122, 24.897], [3.76, 9.391, 22.878], [0.949, 0.684, 19.645], [7.628, 4.079, 20.879], [3.795, 4.128, 24.844], [5.173, 7.625, 23.368], [7.756, 5.874, 24.466], [7.616, 7.764, 21.005], [1.358, 7.629, 24.886], [9.011, 2.378, 22.885], [5.167, 0.627, 23.367], [6.215, 4.046, 19.378], [5.989, 0.384, 17.588], [10.352, 9.403, 19.319], [10.417, 0.63, 23.369], [4.848, 0.677, 21.268], [6.2, 7.781, 19.578], [3.459, 9.456, 20.802], [6.608, 7.625, 24.893], [3.429, 5.732, 20.699], [6.082, 0.669, 19.586], [7.756, 9.378, 24.463], [3.456, 2.444, 20.8], [10.151, 0.636, 21.266], [2.341, 4.122, 21.109], [2.505, 5.877, 24.463], [6.283, 9.376, 23.078], [2.504, 2.378, 24.472], [9.043, 4.129, 24.84], [9.948, 6.01, 19.244], [1.351, 0.627, 24.896], [2.004, 2.435, 19.271], [4.942, 8.041, 17.244], [2.389, 7.693, 20.66], [3.412, 0.377, 16.361], [9.042, 0.626, 24.842], [10.124, 7.634, 21.232], [4.923, 4.194, 21.184], [8.662, 5.925, 20.76], [6.6, 0.627, 24.892], [7.484, 9.339, 18.988], [3.793, 0.63, 24.84], [1.355, 4.131, 24.898], [10.42, 7.63, 23.365], [8.748, 2.329, 20.783], [0.86, 7.498, 19.3], [10.419, 4.126, 23.372], [7.441, 2.307, 19.071], [9.01, 5.88, 22.881], [9.047, 7.631, 24.834], [3.763, 5.875, 22.881], [2.504, 9.382, 24.462], [3.76, 2.382, 22.886], [5.168, 4.123, 23.372], [10.285, 5.851, 15.563], [6.284, 5.873, 23.081], [0.701, 4.09, 19.271], [1.975, 5.674, 19.17], [9.958, 2.088, 19.165], [7.966, 4.754, 14.2], [9.365, 10.241, 14.043], [3.419, 9.994, 12.885], [7.967, 9.408, 11.867], [2.305, 0.664, 21.159], [7.157, 4.136, 17.371], [4.375, 1.051, 12.466], [6.717, 10.28, 15.277], [4.943, 9.419, 19.483], [3.144, 9.156, 17.22], [9.851, 3.951, 17.624], [6.531, 6.332, 15.575], [8.535, 2.728, 17.418], [3.524, 4.469, 17.296], [4.436, 5.115, 18.836], [3.219, 8.295, 13.338], [5.164, 1.166, 15.934], [6.919, 2.325, 15.731], [4.64, 3.279, 16.451], [1.623, 3.129, 14.254], [8.915, 7.643, 13.489], [2.483, 9.975, 18.984], [7.004, 5.974, 19.353], [3.349, 8.33, 15.169], [8.24, 1.155, 14.712], [0.378, 3.983, 15.621], [8.572, 6.704, 15.164], [1.809, 3.996, 17.07], [1.689, 7.901, 17.54], [9.449, 2.582, 15.624], [4.858, 1.63, 14.031], [7.561, 9.77, 16.994], [6.3, 4.237, 15.424], [4.824, 7.147, 15.628], [8.33, 8.209, 16.459], [4.687, 7.077, 13.373]]}, "structure_after_r2SCAN": {"cell_angstrom": [10.5, 10.5, 30.0], "elements": "O O O O Si O Si O O O O O Si O O Si Si Si O Si Si O O O Si O Si O O Si O O O Si O O O O O Si Si O O Si O O O O O Si Si O O O O O O Si Si O Si O O O Si Si O O Si O O Si O Hf Hf O O O O O O O O O O O O Hf O O Hf Hf O O O Hf Hf O O Hf O Hf Hf O Hf Hf Hf Hf O O Hf O Hf O O O O O O O O O O Hf O O O O Hf Hf Hf Hf O O O O Hf O Hf O O Hf O O O O O O O O Ti O O Sn O O Ti Ti O Ti Sn O O O O O O O Sn Sn Sn O O O O Ti Sn Ti O O", "tags": "010011110010000101000110111100010010000011101100100010111111000110101101212112222211122112221222111211121121112222121111211121222112122222212111111111111111111111111111111111111111", "positions_angstrom": [[7.958, 3.794, 7.462], [6.301, 8.797, 9.87], [5.118, 6.359, 5.162], [9.864, 5.05, 5.911], [2.858, 9.71, 9.37], [0.754, 2.828, 9.531], [3.28, 3.924, 10.908], [7.711, 0.512, 9.764], [9.252, 0.925, 7.613], [0.346, 1.408, 5.48], [8.016, 2.199, 12.907], [6.62, 9.999, 7.476], [1.799, 3.466, 8.424], [5.679, 4.941, 7.251], [5.818, 0.955, 5.303], [1.107, 8.107, 11.296], [1.825, 1.175, 6.158], [6.976, 9.988, 10.791], [1.164, 7.209, 6.369], [4.845, 2.131, 5.854], [5.746, 4.946, 5.618], [6.501, 4.138, 9.509], [5.845, 0.27, 11.597], [1.703, 10.051, 6.164], [0.913, 1.396, 10.289], [4.807, 2.253, 19.062], [5.152, 5.63, 12.479], [10.158, 3.825, 13.014], [5.318, 7.782, 7.492], [0.31, 5.913, 6.943], [3.46, 8.271, 5.817], [3.915, 2.519, 11.373], [8.858, 8.914, 8.642], [5.643, 9.071, 8.425], [2.503, 8.711, 10.627], [2.117, 8.838, 8.242], [7.311, 4.863, 5.153], [4.976, 3.59, 5.102], [1.847, 2.175, 7.446], [2.095, 8.552, 6.644], [9.3, 7.41, 9.224], [0.191, 9.187, 12.054], [8.36, 4.272, 11.298], [9.296, 1.217, 5.984], [1.848, 7.308, 12.521], [3.108, 3.891, 9.275], [4.357, 10.012, 8.743], [9.771, 6.56, 7.968], [8.089, 6.478, 9.776], [6.4, 3.652, 7.935], [5.002, 7.804, 5.892], [8.697, 2.614, 5.408], [0.094, 7.417, 10.236], [8.28, 0.032, 5.434], [10.285, 0.327, 9.878], [5.253, 4.5, 13.609], [1.872, 4.126, 11.682], [9.011, 0.03, 8.928], [8.564, 3.705, 12.79], [4.086, 5.249, 11.331], [6.719, 10.214, 5.839], [3.318, 1.574, 5.58], [5.481, 2.404, 7.364], [0.933, 1.711, 11.89], [9.262, 9.027, 12.819], [8.514, 4.124, 5.966], [2.306, 0.659, 9.819], [6.064, 8.851, 5.214], [7.343, 5.202, 10.461], [6.466, 5.926, 11.612], [1.253, 4.799, 7.675], [1.09, 3.14, 12.685], [6.18, 2.244, 22.792], [8.802, 9.25, 20.457], [7.645, 2.241, 24.184], [4.824, 7.278, 20.828], [10.05, 3.918, 20.804], [0.927, 5.744, 22.795], [0.927, 9.248, 22.792], [0.93, 2.247, 22.802], [8.903, 9.257, 22.594], [3.691, 7.498, 24.551], [7.535, 0.444, 20.689], [3.786, 5.726, 15.814], [8.624, 0.551, 16.749], [6.497, 3.989, 24.614], [3.654, 9.258, 22.595], [0.849, 0.558, 19.365], [7.548, 3.959, 20.614], [3.689, 3.996, 24.561], [5.067, 7.492, 23.085], [7.65, 5.741, 24.183], [7.525, 7.646, 20.726], [1.252, 7.496, 24.604], [8.905, 2.245, 22.602], [5.061, 0.494, 23.084], [6.158, 3.935, 19.121], [5.932, 0.248, 17.349], [10.275, 9.272, 19.033], [10.311, 0.497, 23.086], [4.737, 0.566, 20.989], [6.112, 7.641, 19.292], [3.356, 9.355, 20.532], [6.502, 7.492, 24.61], [3.375, 5.641, 20.428], [5.998, 0.552, 19.342], [7.65, 9.246, 24.181], [3.362, 2.311, 20.521], [10.054, 0.515, 20.979], [2.247, 4.014, 20.778], [2.399, 5.744, 24.181], [6.177, 9.243, 22.795], [2.398, 2.245, 24.189], [8.937, 3.996, 24.558], [9.912, 5.886, 18.984], [1.245, 0.494, 24.613], [1.902, 2.287, 19.02], [4.945, 7.951, 17.03], [2.303, 7.598, 20.387], [3.384, 0.316, 16.144], [8.936, 0.493, 24.559], [10.034, 7.512, 20.943], [4.828, 4.069, 20.907], [8.592, 5.818, 20.476], [6.494, 0.494, 24.61], [7.408, 9.213, 18.723], [3.687, 0.497, 24.557], [1.249, 3.998, 24.616], [10.314, 7.497, 23.082], [8.66, 2.204, 20.514], [0.802, 7.393, 19.012], [10.313, 3.993, 23.09], [7.345, 2.182, 18.821], [8.904, 5.747, 22.598], [8.941, 7.498, 24.551], [3.657, 5.742, 22.598], [2.398, 9.249, 24.179], [3.654, 2.249, 22.603], [5.062, 3.99, 23.089], [10.309, 5.755, 15.388], [6.178, 5.74, 22.799], [0.711, 4.003, 19.072], [1.945, 5.596, 18.887], [9.83, 1.938, 18.865], [7.991, 4.641, 14.043], [9.383, 10.108, 13.994], [3.41, 10.014, 12.753], [8.066, 9.336, 11.763], [2.191, 0.53, 20.896], [7.204, 4.046, 17.158], [4.396, 1.039, 12.346], [6.679, 10.198, 15.038], [4.87, 9.295, 19.246], [3.134, 9.077, 16.979], [9.865, 3.829, 17.394], [6.542, 6.236, 15.401], [8.549, 2.578, 17.234], [3.507, 4.447, 17.056], [4.424, 5.091, 18.581], [3.26, 8.285, 13.154], [5.139, 1.107, 15.75], [6.921, 2.229, 15.542], [4.668, 3.243, 16.282], [1.684, 3.084, 14.189], [8.994, 7.519, 13.322], [2.424, 9.895, 18.709], [6.972, 5.855, 19.081], [3.391, 8.305, 14.964], [8.235, 1.055, 14.53], [0.369, 3.883, 15.491], [8.597, 6.581, 14.984], [1.82, 3.888, 16.901], [1.687, 7.812, 17.276], [9.477, 2.442, 15.433], [4.83, 1.68, 13.893], [7.517, 9.651, 16.757], [6.328, 4.142, 15.26], [4.85, 7.068, 15.409], [8.317, 8.103, 16.234], [4.748, 7.07, 13.23]]}, "run_times": ["melt and quench of 2 cells with the learned potential PET-MAD, 64 runs (180 atoms): 2,502 to 6,397 s each on 4 vCPUs (AMD EPYC, Intel Xeon).", "r²SCAN relaxation, 127 runs (180 atoms): 124 to 801 s each on 16 vCPUs (AMD EPYC, Intel Xeon).", "HSE06 single point, 4 runs (180 atoms): 538 to 1,555 s each on 16 vCPUs (AMD EPYC, Intel Xeon)."]}